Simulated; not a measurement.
{"formula": "Na4SrSi3O9", "space_group": "R32", "property": "band gap", "method": {"name": "HSE06, without phonons or spin–orbit coupling, but for the values that name the coupling", "program": "dft"}, "notes": ["HSE06's band edges were sought on its k-mesh, at points where the ground state's bands lie at or near their edges, and where its own levels pointed to a narrower gap. So a place that symmetry doesn't fix is usually taken from those bands, and is only rough.", "Coordinates of k are in the reciprocal axes of the conventional cell."], "structure": {"cell": {"a": 10.779, "c": 6.557}, "sites": [["Na", "3a", 0, 0, 0], ["Na", "9e", 0.4802, 0, 0.5], ["Sr", "3b", 0, 0, 0.5], ["Si", "9d", 0.5339, 0, 0], ["O", "9e", 0.7404, 0, 0.5], ["O", "18f", 0.0634, 0.2022, 0.2309]], "relaxed_in": "r²SCAN", "starting_structure": "a calculated one from the Materials Project"}, "values": {"band_gap_eV": 6.05, "gap_type": "indirect, but nearly direct", "valence_top_at": "near k = (0, 0, 0.67)", "conduction_bottom_at": "Γ", "least_direct_gap_eV": 6.06, "least_direct_gap_at": "Γ", "band_gap_with_spin_orbit_eV": 6.05}, "ground_state": {"method": "r²SCAN", "program": "dft", "energy_above_hull_meV_per_atom": 36, "band_gap_eV": 5.0, "magnetic_order": "none"}, "notes_on_the_results": {"notes": ["Spin–orbit coupling doesn't change the gap in r²SCAN on this structure, and so is taken not to change HSE06's."], "on_the_method": {"known_error": "In our tests on 19 crystals other than halides to which it gave over 6 eV, HSE06 missed the measured gap, mostly an edge of absorption, by 0.65 eV on average, and was usually too narrow."}}, "run_times": {"this_property": ["HSE06 single point with band energies (17 atoms, 3×3×3 k-mesh, bands at 4 k-points): 24 s on 16 vCPUs (AMD EPYC).", "r²SCAN+SOC single point with band energies (17 atoms, 54 k-points, with a search for the band edges over many further k-points): 32 s on 16 vCPUs (AMD EPYC).", "Together these used 15 vCPU-minutes.", "Of these, the runs added for a study of the band edges with spin–orbit coupling (methods run: r²SCAN+SOC) used 8.5 vCPU-minutes.", "A calculation may also rest on runs that weren't added for it."]}}